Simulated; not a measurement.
{"formula": "TaN", "space_group": "P-62m", "property": "vacancy", "of": {"defect": "Ta vacancy", "charge": 0}, "method": {"name": "r²SCAN supercell, relaxed in a fixed cell", "program": "dft", "known_error": "In 25 pure metals the vacancy's energy was 0.3 eV from the measured one on average and up to 1.1 eV off; no alloy or metallic compound was checked, and of magnetic compounds only two oxides, whose O vacancies were 0.3 and 0.9 eV too high."}, "notes": ["An element's sites are numbered in the order in which the structure lists them.", "The values leave out spin–orbit coupling."], "structure": {"cell": {"a": 5.2, "c": 2.91}, "sites": [["Ta", "1a", 0, 0, 0], ["Ta", "2d", "1/3", "2/3", 0.5], ["N", "3f", 0.3925, 0, 0]], "relaxed_in": "r²SCAN", "starting_structure": "a measured one from the Crystallography Open Database"}, "values": {"formation_energy_with_its_atom_put_in_its_element_eV": null, "element_as": null, "change_of_net_moment_muB": null}, "ground_state": {"method": "r²SCAN", "program": "dft", "energy_above_hull_meV_per_atom": 0, "magnetic_order": "none"}, "notes_on_the_results": {"notes": ["Its energy isn't settled. The electrons or holes that it frees crowd the bands of so small a supercell, which can make its energy far too high. In a supercell of 72 atoms that repeats every 10.2 Å, the calculation gave 3.41 eV for the vacancy on Ta2, against bcc Ta (space group Im-3m). A lone vacancy's energy in this crystal may be very different, so nothing here counts as a value. A learned potential (PET-OMat) gave DFT its first guess."]}, "run_times": {"this_property": ["The learned potential PET-OMat, relaxations of a supercell with a vacancy (71 atoms, 2 defect positions): 32 s on 16 vCPUs (AMD EPYC).", "r²SCAN relaxation in a fixed cell, 4 runs (3×3×3 k-mesh): from 2.1 min (72 atoms, 4 steps) to 6.0 min (71 atoms, 4 steps) on 16 vCPUs (AMD EPYC), summing to 15 min.", "r²SCAN single point, 9 runs (71 atoms): from 25 s (3×3×3 k-mesh) to 3.6 min (6×6×6 k-mesh) on 16 vCPUs, summing to 21 min.", "r²SCAN single point, 2 runs (6 atoms): 4 s (324 k-points) and 16 s (2,592 k-points) on 4 vCPUs (AMD EPYC).", "Together these used 9.7 vCPU-hours.", "Its runs, timed or not, include those on the perfect crystal, but not any shared ones behind its element's energy."]}}